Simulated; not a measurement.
{"material": "Cu(111) on NiSi(011) (MnP structure)", "family": "metal films on silicides and a germanide", "design": {"metal": "Cu(111)", "substrate": "NiSi(011)"}, "interface": "Cu(111) on NiSi(011) (MnP structure)", "metal_structure": "fcc", "model": "A clean film on a clean face, at 0 K. It is strained to a common cell with at least six of its atoms to a layer, and never to a smaller one or a multiple of that, even where the two lattices match, so it usually meets the face at many different sites. The work of adhesion is the work to part them, or twice the metal's surface energy if that is less. The contact angle follows from it by the Young–Dupré equation.", "method": "r²SCAN+rVV10 with PAW at 450 eV, in the DFT code. The learned potential PET-MAD searched for the face's reconstruction and the film's placing, and DFT relaxed the lowest that it found, with the ceramic's lower half held and the film's outer layers rigid. There is no dipole correction. Each material's crystal and surface energy, and an insulator's band edges, were calculated once beforehand, and aren't among this design's timed runs.", "check_against_measurements": {"summary": "No measurement of wetting was found for these crystals, so the values are unchecked. On insulating oxides and halides, the same method's changes were 0.73 J/m² off, against 0.84 for predicting none.", "properties": {}}, "work_of_adhesion_J_per_m2": 2.99, "work_to_part_J_per_m2": 2.99, "work_to_part_before_sides_relax_J_per_m2": 3.26, "work_to_part_by_PET_MAD_J_per_m2": 2.53, "given_back_as_sides_relax_J_per_m2": {"film": 0.2, "ceramic": 0.07}, "contact_angle_degrees": 52, "metal_surface_energy_J_per_m2": 1.85, "ceramic_surface_energy_mean_of_both_faces_J_per_m2": 1.97, "first_layer_above_highest_ceramic_atom_angstrom": 1.74, "first_layer_to_nearest_ceramic_atom": {"Cu–Si": {"least_angstrom": 2.2, "mean_angstrom": 2.44, "film_atoms": 12, "film_atoms_near_the_least": 10, "near_means_within_angstrom": 0.35}, "Cu–Ni": {"least_angstrom": 2.58, "mean_angstrom": 2.79, "film_atoms": 12, "film_atoms_near_the_least": 9, "near_means_within_angstrom": 0.35}}, "in_the_top_angstrom_of_a_cell_of_the_bare_face": "2 Si and 4 Ni", "area_angstrom2": 66.1, "film_principal_strains": [0.014, -0.0102], "angle_as_laid_between_film_shortest_in_plane_bond_and_face_shortest_repeat_degrees": 0.0, "k_mesh": [5, 2, 1], "crystals": ["NiSi is indexed in Pnma, with a = 5.106 Å, b = 3.337 Å, c = 5.549 Å, as DFT relaxed it. It started from the Crystallography Open Database's entry 2300558, which PET-MAD relaxed first."], "structure_relaxed_by_PET_MAD": {"cell_angstrom": [[5.106, 0.0, 0.0], [0.0, 12.95, 0.0], [0.0, 0.0, 26.319]], "elements": ["Si", "Si", "Si", "Si", "Ni", "Ni", "Ni", "Ni", "Ni", "Ni", "Ni", "Ni", "Si", "Si", "Si", "Si", "Si", "Si", "Si", "Si", "Ni", "Ni", "Ni", "Ni", "Ni", "Ni", "Ni", "Ni", "Si", "Si", "Si", "Si", "Si", "Si", "Si", "Si", "Ni", "Ni", "Ni", "Ni", "Ni", "Ni", "Ni", "Ni", "Si", "Si", "Si", "Si", "Cu", "Cu", "Cu", "Cu", "Cu", "Cu", "Cu", "Cu", "Cu", "Cu", "Cu", "Cu", "Cu", "Cu", "Cu", "Cu", "Cu", "Cu", "Cu", "Cu", "Cu", "Cu", "Cu", "Cu", "Cu", "Cu", "Cu", "Cu", "Cu", "Cu", "Cu", "Cu", "Cu", "Cu", "Cu", "Cu", "Cu", "Cu", "Cu", "Cu", "Cu", "Cu", "Cu", "Cu", "Cu", "Cu", "Cu", "Cu"], "positions_angstrom": [[3.425, 2.811, 5.5], [3.425, 9.286, 5.5], [4.239, 6.049, 5.501], [4.239, 12.524, 5.501], [0.003, 1.52, 6.281], [0.003, 7.994, 6.281], [2.553, 4.756, 6.278], [2.553, 11.231, 6.278], [5.042, 4.122, 6.485], [5.042, 10.596, 6.485], [2.62, 0.884, 6.486], [2.62, 7.359, 6.486], [0.93, 6.051, 7.211], [0.93, 12.526, 7.211], [1.627, 2.815, 7.211], [1.627, 9.289, 7.211], [3.5, 4.282, 8.248], [3.5, 10.757, 8.248], [4.16, 1.044, 8.248], [4.16, 7.519, 8.248], [0.041, 2.973, 8.989], [0.041, 9.448, 8.989], [2.513, 6.211, 8.989], [2.513, 12.686, 8.989], [5.076, 5.652, 9.353], [5.079, 12.123, 9.327], [2.583, 2.425, 9.309], [2.592, 8.895, 9.338], [0.928, 1.108, 10.062], [0.956, 7.576, 10.134], [1.603, 4.324, 10.17], [1.588, 10.797, 10.148], [4.156, 2.704, 11.072], [4.2, 9.165, 11.113], [3.484, 5.891, 11.119], [3.493, 12.341, 11.056], [0.03, 4.583, 11.95], [0.061, 11.097, 12.016], [2.495, 1.385, 11.758], [2.535, 7.856, 11.921], [2.56, 3.962, 12.233], [2.618, 10.482, 12.139], [5.045, 0.698, 12.052], [5.075, 7.212, 12.155], [0.813, 2.596, 12.82], [0.917, 9.171, 12.838], [1.68, 5.951, 12.841], [1.763, 12.501, 12.793], [3.794, 7.623, 14.438], [6.356, 7.603, 14.596], [4.943, 9.798, 14.746], [3.725, 11.929, 14.307], [7.57, 9.779, 14.625], [6.229, 11.88, 14.82], [5.115, 14.084, 14.613], [3.97, 16.26, 14.378], [7.672, 14.123, 14.464], [6.548, 16.323, 14.811], [5.146, 5.48, 14.536], [7.811, 5.422, 14.78], [3.874, 6.211, 16.714], [6.39, 6.176, 16.699], [5.089, 8.327, 16.7], [3.76, 10.531, 16.704], [7.664, 8.327, 16.66], [6.342, 10.472, 16.772], [5.022, 12.671, 16.726], [3.793, 14.836, 16.619], [7.632, 12.682, 16.659], [6.358, 14.8, 16.719], [5.088, 16.985, 16.676], [7.7, 16.977, 16.792], [3.813, 4.724, 18.763], [6.366, 4.724, 18.763], [5.09, 6.883, 18.763], [3.813, 9.041, 18.763], [7.643, 6.883, 18.763], [6.366, 9.041, 18.763], [5.09, 11.199, 18.763], [3.813, 13.358, 18.763], [7.643, 11.199, 18.763], [6.366, 13.358, 18.763], [5.09, 15.516, 18.763], [7.643, 15.516, 18.763], [3.813, 7.602, 20.819], [6.366, 7.602, 20.819], [5.09, 9.76, 20.819], [3.813, 11.919, 20.819], [7.643, 9.76, 20.819], [6.366, 11.919, 20.819], [5.09, 14.077, 20.819], [3.813, 16.235, 20.819], [7.643, 14.077, 20.819], [6.366, 16.235, 20.819], [5.09, 5.444, 20.819], [7.643, 5.444, 20.819]]}, "structure_relaxed_by_DFT": {"cell_angstrom": [[5.106, 0.0, 0.0], [0.0, 12.95, 0.0], [0.0, 0.0, 26.319]], "elements": ["Si", "Si", "Si", "Si", "Ni", "Ni", "Ni", "Ni", "Ni", "Ni", "Ni", "Ni", "Si", "Si", "Si", "Si", "Si", "Si", "Si", "Si", "Ni", "Ni", "Ni", "Ni", "Ni", "Ni", "Ni", "Ni", "Si", "Si", "Si", "Si", "Si", "Si", "Si", "Si", "Ni", "Ni", "Ni", "Ni", "Ni", "Ni", "Ni", "Ni", "Si", "Si", "Si", "Si", "Cu", "Cu", "Cu", "Cu", "Cu", "Cu", "Cu", "Cu", "Cu", "Cu", "Cu", "Cu", "Cu", "Cu", "Cu", "Cu", "Cu", "Cu", "Cu", "Cu", "Cu", "Cu", "Cu", "Cu", "Cu", "Cu", "Cu", "Cu", "Cu", "Cu", "Cu", "Cu", "Cu", "Cu", "Cu", "Cu", "Cu", "Cu", "Cu", "Cu", "Cu", "Cu", "Cu", "Cu", "Cu", "Cu", "Cu", "Cu"], "positions_angstrom": [[3.425, 2.811, 5.5], [3.425, 9.286, 5.5], [4.239, 6.049, 5.501], [4.239, 12.524, 5.501], [0.003, 1.52, 6.281], [0.003, 7.994, 6.281], [2.553, 4.756, 6.278], [2.553, 11.231, 6.278], [5.042, 4.122, 6.485], [5.042, 10.596, 6.485], [2.62, 0.884, 6.486], [2.62, 7.359, 6.486], [0.93, 6.051, 7.211], [0.93, 12.526, 7.211], [1.627, 2.815, 7.211], [1.627, 9.289, 7.211], [3.5, 4.282, 8.248], [3.5, 10.757, 8.248], [4.16, 1.044, 8.248], [4.16, 7.519, 8.248], [0.041, 2.973, 8.989], [0.041, 9.448, 8.989], [2.513, 6.211, 8.989], [2.513, 12.686, 8.989], [5.071, 5.643, 9.334], [5.077, 12.114, 9.312], [2.585, 2.417, 9.307], [2.593, 8.888, 9.329], [0.934, 1.098, 10.063], [0.96, 7.566, 10.12], [1.598, 4.324, 10.15], [1.589, 10.796, 10.129], [4.165, 2.679, 11.075], [4.208, 9.139, 11.108], [3.478, 5.881, 11.114], [3.494, 12.334, 11.05], [0.024, 4.57, 11.936], [0.065, 11.078, 11.967], [2.502, 1.372, 11.773], [2.532, 7.841, 11.902], [2.561, 3.95, 12.188], [2.629, 10.46, 12.105], [5.049, 0.679, 12.039], [5.07, 7.197, 12.123], [0.816, 2.583, 12.8], [0.916, 9.164, 12.817], [1.674, 5.935, 12.821], [1.766, 12.474, 12.775], [3.786, 7.632, 14.383], [6.352, 7.604, 14.553], [4.934, 9.8, 14.7], [3.72, 11.946, 14.269], [7.561, 9.794, 14.587], [6.22, 11.885, 14.787], [5.102, 14.088, 14.586], [3.955, 16.262, 14.346], [7.655, 14.123, 14.456], [6.534, 16.333, 14.763], [5.135, 5.483, 14.5], [7.8, 5.434, 14.749], [3.879, 6.207, 16.665], [6.392, 6.167, 16.652], [5.097, 8.322, 16.643], [3.765, 10.526, 16.651], [7.674, 8.323, 16.604], [6.346, 10.465, 16.72], [5.02, 12.662, 16.676], [3.792, 14.826, 16.594], [7.63, 12.674, 16.609], [6.36, 14.796, 16.664], [5.087, 16.981, 16.624], [7.703, 16.965, 16.728], [3.814, 4.722, 18.696], [6.367, 4.722, 18.696], [5.09, 6.88, 18.696], [3.814, 9.038, 18.696], [7.644, 6.88, 18.696], [6.367, 9.038, 18.696], [5.09, 11.196, 18.696], [3.814, 13.355, 18.696], [7.644, 11.196, 18.696], [6.367, 13.355, 18.696], [5.09, 15.513, 18.696], [7.644, 15.513, 18.696], [3.814, 7.599, 20.752], [6.367, 7.599, 20.752], [5.09, 9.758, 20.752], [3.814, 11.916, 20.752], [7.644, 9.758, 20.752], [6.367, 11.916, 20.752], [5.09, 14.074, 20.752], [3.814, 16.232, 20.752], [7.644, 14.074, 20.752], [6.367, 16.232, 20.752], [5.09, 5.441, 20.752], [7.644, 5.441, 20.752]]}, "run_times": ["search of a film's placings with PET-MAD (96 atoms): 88 s on 16 vCPUs (AMD EPYC).", "r²SCAN+rVV10 relaxation of a slab, 5 runs (48 to 96 atoms): 58 to 304 s each on 16 vCPUs (AMD EPYC, Intel Xeon)."]}